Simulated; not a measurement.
{"formula": "TlCaGeBr5", "space_group": "C2/c", "property": "Bader charges", "method": {"name": "r²SCAN+rVV10, with Bader's analysis of the density", "program": "our DFT code", "known_error": "In our tests on over 100 crystals, our DFT code's and VASP's mean charges of an element differed by 0.01 e in the median, and by about 0.3 e at most, in perchlorates, where our DFT code's match a calculation with all the electrons."}, "notes": ["Sites are numbered by element in the order of the structure's list, and are given only where an element's atoms differ by 0.05 e or more.", "A Bader charge is not an oxidation state: in a salt it's usually smaller, and in an alloy it also counts how the atoms share the space.", "Our own script averages the atoms' charges, and gives any maximum of the density on a bond between two like atoms of a non-metal or metalloid to those atoms.", "The values leave out spin–orbit coupling.", "The remaining notes are on the crystal's structure and ground state.", "Without spin–orbit coupling, the gap in r²SCAN+rVV10 of a halide of Tl or Pb is typically about 10% too narrow.", "With spin–orbit coupling a gap in r²SCAN+rVV10 is usually too narrow, so it needn't be nearer the real one than the gap without."], "structure": {"cell": {"a": 10.219, "b": 11.342, "c": 10.321, "beta": 113.86}, "sites": [["Tl", "4e", 0, 0.0797, 0.25], ["Ca", "4c", 0.25, 0.25, 0], ["Ge", "4e", 0, 0.4914, 0.25], ["Br", "4e", 0, 0.7959, 0.25], ["Br", "8f", 0.021, 0.338, 0.0793], ["Br", "8f", 0.2079, 0.0149, 0.083]], "relaxed_in": "r²SCAN+rVV10", "starting_structure": "a calculated one from the Alexandria database"}, "values": {"mean_charges_e": {"Tl": 0.71, "Ca": 1.57, "Ge": 1.0, "Br": -0.66}, "charges_of_unlike_sites_e": {"Br1": -0.74, "Br2": -0.61, "Br3": -0.66}, "mean_basin_volumes_Å3": {"Tl": 32.9, "Ca": 14.0, "Ge": 20.2, "Br": 39.0}}, "ground_state": {"method": "r²SCAN+rVV10", "program": "our DFT code", "energy_above_hull_meV_per_atom": 66, "magnetic_order": "none"}, "notes_on_the_results": {"notes": ["The basins leave out 4% of the cell, where the density is under 0.001 electrons per bohr³."]}, "run_times": {"this_property": ["Our DFT code, r²SCAN+rVV10 single point with Bader charges (16 atoms, 96 k-points): 29 s on 16 vCPUs (Intel Xeon)."]}}